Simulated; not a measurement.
{"formula": "CoGa2S4", "space_group": "I-4", "property": "infrared spectrum", "method": {"name": "r²SCAN, from the harmonic vibrations at Γ and the Born charges, with those charges from Berry phases, and with the electronic permittivity in PBEsol+U (U = 3.32 eV on Co)", "program": "dft", "known_error": "In our tests of r²SCAN on 200 measured infrared and Raman lines of 41 crystals, half of the frequencies were within 1.6% and nine in ten within 7%, soft ones worst, but no intensity was compared with a measurement; none of those tests was on a magnet."}, "notes": ["By symmetry, the optical modes are 3A, seen in Raman spectra alone; and 5B + 5E, seen in both Raman and infrared spectra.", "The magnetic order has less symmetry than the atoms, and the modes are averaged over its domains, so any splitting that it causes is left out.", "The lines are at their harmonic, transverse frequencies. Stability away from Γ wasn't calculated. Intensities are areas, averaged over directions and for a mole of the formula as it's written. A relative one has the largest as 100, and is null where symmetry forbids the line. Brackets give the direction of the field that is absorbed. Only the main shares of the kinetic energy are given. A line with no motion named may still stretch bonds.", "The remaining notes are on the crystal's structure and ground state.", "r²SCAN can choose the wrong magnetic order, or give one to a crystal that really has none."], "caution": "Some of these results are doubtful; see the notes after them.", "structure": {"cell": {"a": 5.275, "c": 10.401}, "sites": [["Co", "2a", 0, 0, 0], ["Ga", "2b", 0, 0, 0.5], ["Ga", "2c", 0, 0.5, 0.25], ["S", "8g", 0.2452, 0.2546, 0.872]], "relaxed_in": "r²SCAN", "starting_structure": "a calculated one from the Materials Project"}, "values": {"infrared_active_lines": 10, "strongest_line_cm-1": 329, "its_intensity_km_per_mol": 1203, "total_intensity_km_per_mol": 1904, "highest_polar_longitudinal_frequency_cm-1": 385, "lines": [{"frequency_cm-1": 122, "symmetry": "E (⊥ c)", "relative_intensity": 0, "raman_active": true, "kinetic_energy": "Ga 51%, S 33%, Co 16%"}, {"frequency_cm-1": 128, "symmetry": "B (∥ c)", "relative_intensity": 2, "raman_active": true, "kinetic_energy": "Co 43%, Ga 39%, S 18%"}, {"frequency_cm-1": 142, "symmetry": "E (⊥ c)", "relative_intensity": 1, "raman_active": true, "kinetic_energy": "Ga 40%, S 34%, Co 26%"}, {"frequency_cm-1": 172, "symmetry": "B (∥ c)", "relative_intensity": 7, "raman_active": true, "kinetic_energy": "Ga 64%, S 36%"}, {"frequency_cm-1": 227, "symmetry": "A", "relative_intensity": null, "raman_active": true, "kinetic_energy": "S 100%"}, {"frequency_cm-1": 273, "symmetry": "E (⊥ c)", "relative_intensity": 3, "raman_active": true, "kinetic_energy": "S 47%, Co 32%, Ga 21%", "motion": "stretches Co–S"}, {"frequency_cm-1": 295, "symmetry": "B (∥ c)", "relative_intensity": 5, "raman_active": true, "kinetic_energy": "S 43%, Co 30%, Ga 27%"}, {"frequency_cm-1": 309, "symmetry": "A", "relative_intensity": null, "raman_active": true, "kinetic_energy": "S 100%"}, {"frequency_cm-1": 329, "symmetry": "E (⊥ c)", "relative_intensity": 100, "raman_active": true, "kinetic_energy": "S 66%, Ga 28%", "motion": "stretches Ga–S"}, {"frequency_cm-1": 351, "symmetry": "B (∥ c)", "relative_intensity": 33, "raman_active": true, "kinetic_energy": "S 79%, Ga 16%", "motion": "stretches Ga–S"}, {"frequency_cm-1": 354, "symmetry": "A", "relative_intensity": null, "raman_active": true, "kinetic_energy": "S 100%", "motion": "stretches Ga–S"}, {"frequency_cm-1": 354, "symmetry": "E (⊥ c)", "relative_intensity": 4, "raman_active": true, "kinetic_energy": "S 81%, Ga 18%", "motion": "stretches Ga–S"}, {"frequency_cm-1": 359, "symmetry": "B (∥ c)", "relative_intensity": 3, "raman_active": true, "kinetic_energy": "S 84%", "motion": "stretches Ga–S"}]}, "ground_state": {"method": "r²SCAN", "program": "dft", "energy_above_hull_meV_per_atom": 0, "magnetic_order": "antiferromagnetic"}, "notes_on_the_results": {"notes": ["HSE06 gave no electronic permittivity. The response to a field didn't converge with the k-points of our usual mesh, and no finer one was run. So PBEsol stood in for HSE06, with a U of 3.32 eV on Co. In our tests PBEsol+U's value was 8 to 34% above HSE06's in seven magnets, and 81% in one with a narrow gap, so it doesn't compare well with another crystal's in HSE06.", "The Born charges, as means over directions and each element's atoms, are 1.45 for Co, 2.66 for Ga and −1.69 for S.", "The remaining notes are on the crystal's structure and ground state.", "Without a U, the gap in r²SCAN of a compound with moments on an open d shell can be several times too narrow."]}, "run_times": {"this_property": ["r²SCAN finite-difference Γ-point phonons with their ground state (14 atoms, 60 k-points, spin-polarised): 18 min on 16 vCPUs (AMD EPYC).", "r²SCAN single point with Berry-phase polarisation, 43 runs (14 atoms, 90 k-points, spin-polarised): 74 s to 2.0 min each on 16 vCPUs (AMD EPYC), summing to 70 min.", "HSE06 single point (14 atoms, 18 k-points, spin-polarised): 30 s on 16 vCPUs (AMD EPYC).", "HSE06 DFPT permittivity and Born charges with their ground state (14 atoms, 18 k-points, spin-polarised): 22 min on 32 vCPUs (AMD EPYC).", "PBEsol+U single point, 4 runs (14 atoms, spin-polarised): from 12 s (24 k-points, light settings) to 17 s (40 k-points) on 4 vCPUs (AMD EPYC), summing to 57 s.", "PBEsol+U single point (14 atoms, 140 k-points, spin-polarised): 13 s on 16 vCPUs (AMD EPYC).", "PBEsol+U search for the lowest filling of the orbitals, 2 runs (14 atoms, 12 k-points, spin-polarised, light settings): 11 to 14 s each on 4 vCPUs (AMD EPYC).", "PBEsol+U single point with band energies, 3 runs (14 atoms, 140 k-points, spin-polarised): from 17 s (bands at 15 k-points) to 38 s (bands at 142 k-points) on 16 vCPUs (AMD EPYC), summing to 77 s.", "PBEsol+U DFPT permittivity and Born charges with their ground state (14 atoms, 18 k-points, spin-polarised): 65 s on 16 vCPUs (AMD EPYC).", "PBEsol+U DFPT permittivity and Born charges with their ground state (14 atoms, 60 k-points, 672-point k-mesh for the field's response in a reduced basis, spin-polarised): 7.2 min on 32 vCPUs (Intel Xeon).", "Together these used 40 vCPU-hours."]}}